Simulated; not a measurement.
{"formula": "Ca5Ga2Sb6", "space_group": "Pbam", "property": "point defect", "of": {"defect": "Ga vacancy"}, "method": {"name": "r²SCAN+rVV10 supercell at one k-point, searched from several starting structures in PBEsol, corrected for its size, and set against HSE06's band edges", "program": "VASP 6.6.1, with our DFT code for the band edges and the permittivity, and pydefect 0.10.1 for the correction"}, "notes": ["The remaining notes are on the crystal's structure and ground state.", "The ground state's band edges weren't searched for again with spin–orbit coupling, so its gap with that may be too wide. The ground state's two gaps alone don't show whether spin–orbit coupling has inverted the bands."], "caution": "Some of these results are doubtful; see the notes after them.", "values": {"host_band_gap_eV": 0.37, "stable_charges": [1, 0], "transition_levels": [{"charges": "+1/0", "above_valence_band_eV": 0.36, "below_conduction_band_eV": 0.01, "kind": "shallow donor"}], "formation_energy_with_fermi_level_at_valence_band_top_eV": {"+1": 0.65, "0": 1.01, "-1": 1.43}, "formation_energy_with_fermi_level_in_mid_gap_eV": 0.84, "growth_for_these_energies": {"favours_the_defect": "most", "chemical_potentials_from_elements_at_0_K_eV": {"Ga": -0.51}, "in_equilibrium_with": ["solid Ca₁₁GaSb₉ from the Materials Project", "solid Ca₂Sb₃ (structure by analogy)"]}, "opposite_growth": {"chemical_potentials_from_elements_at_0_K_eV": {"Ga": -0.08}, "in_equilibrium_with": ["solid GaSb from the Materials Project", "solid CaGaSb from Alexandria"], "adds_to_formation_energy_eV": 0.43}}, "structure": {"cell": {"a": 12.056, "b": 13.959, "c": 4.439}, "sites": [["Ca", "2a", 0, 0, 0], ["Ca", "4g", 0.0914, 0.2475, 0], ["Ca", "4g", 0.1726, 0.516, 0], ["Ga", "4h", 0.1704, 0.7113, 0.5], ["Sb", "4g", 0.1624, 0.8219, 0], ["Sb", "4h", 0.0242, 0.4002, 0.5], ["Sb", "4h", 0.1553, 0.0922, 0.5]], "relaxed_in": "r²SCAN+rVV10", "starting_structure": "a calculated one from the Materials Project"}, "ground_state": {"method": "r²SCAN+rVV10", "program": "our DFT code", "energy_above_hull_meV_per_atom": 0, "magnetic_order": "none"}, "notes_on_the_results": {"notes": ["Charges from +3 to −1 were calculated, in a supercell of 78 atoms whose images lie 12.1 Å apart. There, at one mean-value k-point, away from Γ, VASP relaxed 16 defect structures with PBEsol, and then, with r²SCAN+rVV10, the best at each charge that the defect held. A relaxation stops, often at its first step in the second functional, once it is predicted to gain under 4 meV more in the first or 8 meV in the second, and that gain is counted. One that runs out of steps may have up to 50 meV left. The size correction (after Kumagai and Oba) uses a static permittivity of 17 to 21 by axis, from our DFT code's perturbation theory with r²SCAN. That functional gives this crystal a direct gap of only 0.14 eV, so the permittivity is a rough one, from a coarse k-mesh that avoids the points of high symmetry.", "Aligned by the mean electrostatic potential, HSE06's valence-band top lies 0.13 eV below r²SCAN+rVV10's, and its conduction-band bottom 0.14 eV above r²SCAN+rVV10's, whose gap is 0.09 eV with the supercell's settings. These values leave out spin–orbit coupling, which narrows the ground state's gap by 0.04 eV. Unless it is said below, a deep level stays put while those edges move, so its depth changes by that edge's shift.", "The level (+1/0) is shallow: no deeper state of its electron was found by a search that began in PBEsol, and a hydrogen-like model with a calculated band mass of 0.3 free-electron masses binds it by roughly 0.012 eV. No negative state was found to be stable in the gap (though the crossing (+1/−1) lies only 0.02 eV inside the conduction band).", "At a charge of +1, one Sb atom nearby moves 2.5 Å, into the empty site, and then has 3 Sb at 2.89 to 2.92 Å.", "At a charge of −1 it or the atoms near it can rearrange, but the best such structure that was found misses being stable by 0.05 eV where it comes nearest: one Sb atom nearby moves 1.7 Å towards the site, and then has 2 Sb at 2.98 Å and 4 Ca at 3.17 to 3.37 Å.", "At a charge of +1 it has in effect become Sb on Ga's site beside a vacancy of Sb. No barrier to that change was calculated, so a plain vacancy may persist, with other levels. Only the nearest neighbours are listed, so longer bonds may be left out.", "The remaining notes are on the crystal's structure and ground state.", "In r²SCAN+rVV10, a gap as narrow as this crystal's is often half the real one, or less."], "on_the_method": {"known_error": "This sort of defect wasn't checked systematically, but donors' levels deeper than 0.1 eV were 0.4 eV from measured ones on average, and anion vacancies' 0.6 eV; formation energies were 0.5 eV off for Schottky and Frenkel pairs, nearly all in halides, and a like calculation of neutral oxygen vacancies was 0.8 eV off."}}, "run_times": {"this_property": ["Our DFT code, r²SCAN single point (26 atoms, 12 k-points): 32 s on 4 vCPUs (AMD EPYC).", "Our DFT code, r²SCAN single point (26 atoms, 81 k-points): 24 s on 16 vCPUs (AMD EPYC).", "Our DFT code, r²SCAN single point with band energies, 4 runs (26 atoms, 40 k-points): from 21 s (bands at 7 k-points) to 43 s (bands at 71 k-points) on 16 vCPUs (AMD EPYC), summing to 1.8 min.", "Our DFT code, HSE06 single point with band energies, 3 runs (26 atoms, 12 k-points): from 6.2 min (bands at 3 k-points) to 8.9 min (bands at 6 k-points) on 32 vCPUs (AMD EPYC), summing to 22 min.", "Our DFT code, r²SCAN single point with band energies (26 atoms, 32 k-points, bands at 4 k-points): 18 s on 16 vCPUs (AMD EPYC).", "Our DFT code, r²SCAN DFPT permittivity and Born charges with their ground state (26 atoms, 12 k-points): 11 min on 16 vCPUs (AMD EPYC).", "Our DFT code, r²SCAN DFPT Γ-point phonons with their ground state (26 atoms, 12 k-points): 43 min on 16 vCPUs (AMD EPYC).", "pydefect, finite-size charge corrections, 18 runs: 2 to 4 s each on 4 vCPUs, summing to 47 s.", "Its runs, timed or not, include those on the perfect crystal, and any on an element, but not those behind its hull of competing phases."]}}